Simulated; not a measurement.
{"formula": "Na3WO4Cl", "space_group": "P4/nmm", "property": "an insulator's quasiparticle gap, as photoemission measures it", "method": {"name": "G₀W₀, starting from the crystal as relaxed in r²SCAN", "program": "dft", "settings": {"start": "HSE06"}, "as_run": ["G₀W₀ from HSE06, by the DFT code, on the structure that r²SCAN relaxed in the DFT code, with the screening's full dependence on frequency and without spin–orbit coupling or phonons."], "by_quantity": ["band gap, least direct gap: G₀W₀ from HSE06"], "in_general": "One step of many-body perturbation theory corrects a starting functional's band edges for screened exchange and correlation. Excitons, phonons and spin–orbit coupling, which usually lower absorption edges, are left out. Started from r²SCAN it averaged 0.1 eV above 24 simple solids' measured gaps, and started from HSE06 0.3, scattering by 0.2. From r²SCAN, shallow filled d levels left gaps too narrow, by 1.4 eV in CuCl and 0.5 in ZnO, probably partly because our basis is incomplete. The DFT code calculates the quasiparticle levels. Our own scripts extrapolate them in plane waves and k-points, interpolate the corrections onto the crystal's denser bands, and for heavy atoms may estimate spin–orbit coupling from its effect in r²SCAN."}, "notes": ["G₀W₀ from HSE06, by the DFT code, on the structure that r²SCAN relaxed in the DFT code, with the screening's full dependence on frequency and without spin–orbit coupling or phonons."], "structure": {"origin_choice": 2, "cell": {"a": 7.466, "c": 5.31}, "sites": [["Na", "2c", 0.25, 0.25, 0.3536], ["Na", "4d", 0, 0, 0], ["W", "2b", 0.75, 0.25, 0.5], ["O", "8i", 0.25, 0.5593, 0.298], ["Cl", "2c", 0.25, 0.25, 0.8386]], "relaxed_in": "r²SCAN", "starting_structure": "a measured one from the Crystallography Open Database"}, "values": {"band_gap_by_G₀W₀_from_HSE06_in_eV": 8.03, "least_direct_gap_by_G₀W₀_from_HSE06_in_eV": 8.04, "excess_of_the_least_direct_gap_over_the_band_gap_by_G₀W₀_from_HSE06_in_eV": 0.01}, "notes_on_the_results": {"notes": ["Band gap by G₀W₀: 8.03 eV, indirect, from A to Γ. The least direct gap is 8.04 eV, at Γ. Other k-points, in another valley or along a flat band, lie so near an edge in energy that whether the gap is direct is too close to tell. Taken at face value, the valence band is 0.01 eV lower at Γ than at A. In r²SCAN the valence-band top is at Z, where G₀W₀'s band is too near its own top to tell which is higher.", "In HSE06, G₀W₀'s two edge states lie 6.29 eV apart. With bare exact exchange in place of HSE06's exchange and correlation they would lie 14.4 eV apart, so screening takes back 6.4 eV. The quasiparticles' weights Z are 0.80 at the top and 0.87 at the bottom.", "Convergence: 16 k-points, with the screening and the empty bands cut off at 100 eV, give an unconverged 7.55 eV. Extrapolating the mesh, from 8 and 16 points, changes that by 0.00 eV. Extrapolating the basis, by runs with harder PAW files and cutoffs of up to 260 eV on a coarser mesh, from r²SCAN, and by a remainder that is fitted to higher cutoffs in small cells, changes it by +0.48 eV. The numerical error is about ±0.10 eV, mostly from the basis.", "Spin–orbit coupling changes r²SCAN's gap by under 0.02 eV."], "on_the_method": {"caveats": ["The numerical error is about ±0.10 eV, mostly from the basis."], "uncertainty_of_the_calculation": {"band gap": "0.1 eV"}}}, "run_times": {"this_calculation": ["G₀W₀@HSE06 quasiparticle energies with their ground state (18 atoms, 8 k-points, 744 bands, 100 eV screening cutoff): 1.8 min on 4 vCPUs (Intel Xeon).", "G₀W₀@HSE06 quasiparticle energies with their ground state (18 atoms, 16 k-points, 744 bands, 100 eV screening cutoff): 39 s on 16 vCPUs (AMD EPYC).", "G₀W₀@r²SCAN quasiparticle energies with their ground state, 3 runs (18 atoms, 2 k-points): from 16 s (744 bands, 100 eV screening cutoff) to 60 s (1,510 bands, 165 eV screening cutoff) on 4 vCPUs (Intel Xeon), summing to 1.8 min.", "G₀W₀@r²SCAN quasiparticle energies with their ground state (18 atoms, 2 k-points, 2,903 bands, 260 eV screening cutoff): 85 s on 16 vCPUs (Intel Xeon).", "r²SCAN single point with band energies (18 atoms, 45 k-points, bands at 2 k-points): 10 s on 4 vCPUs (Intel Xeon).", "r²SCAN+SOC single point with band energies (18 atoms, 45 k-points, with a search for the band edges over many further k-points): 10 s on 16 vCPUs (Intel Xeon).", "Together these used 51 vCPU-minutes."]}}